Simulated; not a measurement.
{"formula": "BaAl2Ge2O8", "space_group": "C2/c", "property": "point defect", "of": {"defect": "Ga on Ge's site", "site": ["Ge", "8f", 0.1389, 0.0693, 0.8946]}, "method": {"name": "HSE06 supercell at one k-point, with the atoms held where r²SCAN left them after a search in PBEsol, and corrected for its size", "program": "VASP 6.6.1, with our DFT code for the band gap and the permittivities, and pydefect 0.10.1 for the correction", "known_error": "Only two deep acceptors' levels were checked, which were 0.06 and 0.13 eV deeper than measured; it binds localised holes less deeply than our study in r²SCAN, by up to 2 eV in the widest gaps."}, "notes": ["This Ga has no valence electron left to give once the defect's charge is −1, so at +1 the further holes are on the host's atoms, some of which may have formed a new bond. Only the nearest neighbours are listed, so longer bonds may be left out.", "The remaining notes are on the crystal's structure and ground state.", "A real form can lie above another if it is made at high pressure or temperature. DFT can also misrank two forms, as r²SCAN puts rutile above anatase, and hcp Co above bcc.", "The gap in r²SCAN is typically 20 to 30% too narrow, by our tests."], "caution": "Some of these results are doubtful; see the notes after them.", "structure": {"cell": {"a": 13.64, "b": 13.405, "c": 8.829, "beta": 100.95}, "sites": [["Ba", "8f", 0.1843, 0.2497, 0.2112], ["Al", "8f", 0.0769, 0.1308, 0.5255], ["Al", "8f", 0.1367, 0.4305, 0.8914], ["Ge", "8f", 0.0769, 0.3677, 0.5228], ["Ge", "8f", 0.1389, 0.0693, 0.8946], ["O", "8f", 0.0518, 0.3742, 0.9916], ["O", "8f", 0.0524, 0.1238, 0.9919], ["O", "8f", 0.1053, 0.2489, 0.4606], ["O", "8f", 0.1226, 0.4408, 0.3889], ["O", "8f", 0.1267, 0.059, 0.3921], ["O", "8f", 0.142, 0.1192, 0.7142], ["O", "8f", 0.1425, 0.3809, 0.7107], ["O", "8f", 0.249, 0.3826, 0.9987]], "relaxed_in": "r²SCAN", "starting_structure": "a measured one from the Crystallography Open Database"}, "values": {"host_band_gap_eV": 5.93, "stable_charges": [1, 0, -1], "transition_levels": [{"charges": "+1/0", "above_valence_band_eV": 1.2, "below_conduction_band_eV": 4.73}, {"charges": "0/-1", "above_valence_band_eV": 1.47, "below_conduction_band_eV": 4.46}]}, "ground_state": {"method": "r²SCAN", "program": "our DFT code", "energy_above_hull_meV_per_atom": 8, "magnetic_order": "none"}, "notes_on_the_results": {"notes": ["Charges from +1 to −1 were calculated, in a supercell of 104 atoms whose images lie 12.1 Å apart. There, at one mean-value k-point, away from Γ, VASP relaxed ten defect structures with PBEsol, and then, with r²SCAN, the best at each charge that the defect held. A relaxation stops, often at its first step in the second functional, once it is predicted to gain under 4 meV more in the first or 8 meV in the second, and that gain is counted. One that runs out of steps may have up to 50 meV left. The size correction (after Kumagai and Oba) uses a static permittivity of 6.1 to 9.1 by axis. Of two sites it is on the one that is lowest at a charge of −1, by 0.11 eV in PBEsol. Its other charges were started only there, and on another site its levels may differ.", "VASP then ran HSE06 on three of the defect's structures and on the perfect cell, with the atoms held. Those are the states that were stable in r²SCAN or might become so, and the hybrid hasn't tested any other charge. The valence-band top is the perfect cell's highest level, moved by r²SCAN's step from its k-point to the true top, and the gap of 5.9 eV is HSE06's by our DFT code.", "As the Fermi level rises through the gap, the defect's charge goes from +1 to 0, then −1. (+1/0) lies 1.20 eV above the valence-band top and 4.73 eV below the conduction-band bottom. (0/−1) lies 1.47 eV above the valence-band top and 4.46 eV below the conduction-band bottom.", "Counting from the valence-band top, the study from r²SCAN's energies, in the same gap, has (+1/0) unsettled at 0.27 eV; (0/−1) at 2.28 eV. That study's energy at a charge of 0 isn't plain r²SCAN's, whose self-interaction tends to spread a carrier. The trapped hole's energy is taken from its orbital, as calculated in the same structure without that carrier.", "At a charge of −1, it has 4 O at 1.81 to 1.85 Å, where Ge had 4 O at 1.73 to 1.76 Å. At a charge of 0, with one unpaired electron and 93% of the atoms' spin on two O, it has 4 O at 1.78 to 1.83 Å, where Ge had 4 O at 1.73 to 1.76 Å. At a charge of +1, it has 4 O at 1.73 to 1.97 Å, where Ge had 4 O at 1.73 to 1.76 Å, and lies 0.3 Å off the site, and one O atom has moved 1.0 Å off its site.", "With self-interaction taken out, the study in r²SCAN traps a hole 2.28 eV from the valence-band top, at a charge of 0. Methods can differ by half an eV or more on such a carrier, even on one structure.", "In the study in r²SCAN, the last hole at a charge of +1 is bound hardly more deeply, if at all, than one that traps itself in the perfect crystal, which gains 0.93 eV with its self-interaction avoided. So it may belong or pass to the host, and that charge may not be stable. HSE06 often makes so wide a gap too narrow, by a few tenths of an eV or, in the widest, by over 2 eV, so levels may lie further from one edge or both than is given, and one just inside the true gap may be missed.", "The remaining notes are on the crystal's structure and ground state.", "The crystal lies 8 meV per atom above another structure of this formula, one built by analogy with a form of BaAl₂Si₂O₈, in space group P2_1/c."]}, "run_times": {"this_property": ["Our DFT code, r²SCAN single point (52 atoms, 12 k-points): 11 s on 16 vCPUs (AMD EPYC).", "Our DFT code, HSE06 single point (52 atoms, 8 k-points): 2.9 min on 32 vCPUs (AMD EPYC).", "Our DFT code, r²SCAN single point with band energies (52 atoms, 30 k-points, bands at 4 k-points): 19 s on 16 vCPUs (AMD EPYC).", "Our DFT code, r²SCAN DFPT Γ-point phonons, permittivity and Born charges with their ground state (52 atoms, 12 k-points, further k-points of its own for the field's response): 3.9 min on 16 vCPUs (AMD EPYC).", "pydefect, finite-size charge corrections, 20 runs: 2 s each on 4 vCPUs, summing to 40 s.", "Its runs, timed or not, include those on the perfect crystal, and the semilocal search for the defect's structures."]}}